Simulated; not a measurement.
{"formula": "LaAg5F8", "space_group": "I-4m2", "property": "Seebeck coefficient against doping and temperature", "of": {"carriers": "electrons"}, "method": {"name": "Boltzmann equation at a constant relaxation time, on r²SCAN's bands with spin–orbit coupling", "program": "The DFT code and BoltzTraP2 26.3.1", "known_error": "In our only tests with gaps over 1 eV in r²SCAN, on three oxides and TiCoSb, whose gaps reach 2.2 eV, it fell short of all 14 measured coefficients, typically by a third."}, "notes": ["BoltzTraP2 interpolated the bands from 59 k-points that symmetry leaves distinct, and misses further points near the edges by about 1 meV.", "Each mass is that of one parabolic band with as many electrons and the same conductivity or Seebeck coefficient. Those are of the electrons alone, and count the undoped crystal's own among them.", "The values without an axis are for grains of all orientations side by side.", "While one sign of carrier conducts, the coefficient depends on how the relaxation time changes with energy, and not on its length. The second set of values has scattering in proportion to the density of states, which in doped crystals missed measurements by more, nearly always falling short, and sometimes had the wrong sign.", "The highest power factor is sought among the dopings of 10¹⁷ to 10²¹ per cm³ that give the coefficient the carriers' own sign, and leave the Fermi level within 0.5 eV of the gap.", "Doping only moves the Fermi level in the static crystal's bands, which is crude at 10²¹ per cm³. Phonon drag and polarons are left out, and whether the crystal can be so doped or so heated isn't calculated.", "The remaining notes are on the crystal's structure and ground state.", "r²SCAN puts Cu's and Ag's filled d levels too high, so such a compound's gap is typically 1 to 2 eV too narrow, and can close."], "caution": "Some of these results are doubtful; see the notes after them.", "values": {"net_doping_per_cm3": [1e+18, 1e+19, 1e+20, 1e+21], "seebeck_coefficient_microvolt_per_K": {"300 K": [-420, -227, -76, null], "600 K": [-509, -313, -135, null], "900 K": [-558, -365, -178, null]}, "seebeck_coefficient_with_scattering_by_density_of_states_microvolt_per_K": {"300 K": [-371, -184, -51, null], "600 K": [-462, -267, -99, null], "900 K": [-511, -317, -136, null]}, "seebeck_coefficient_by_axis_microvolt_per_K": {"a": {"300 K": [-420, -228, -77, null], "600 K": [-511, -314, -136, null], "900 K": [-560, -367, -180, null]}, "c": {"300 K": [-418, -226, -75, null], "600 K": [-507, -311, -133, null], "900 K": [-556, -362, -176, null]}}, "conductivity_over_relaxation_time_1e18_per_ohm_m_s": {"300 K": [0.05, 0.5, 4.9, null], "600 K": [0.049, 0.49, 4.8, null], "900 K": [0.049, 0.48, 4.7, null]}, "conductivity_over_relaxation_time_by_axis_1e18_per_ohm_m_s": {"a": {"300 K": [0.045, 0.45, 4.4, null], "600 K": [0.044, 0.44, 4.4, null], "900 K": [0.045, 0.44, 4.3, null]}, "c": {"300 K": [0.06, 0.6, 5.7, null], "600 K": [0.058, 0.58, 5.6, null], "900 K": [0.058, 0.56, 5.5, null]}}, "undoped_seebeck_coefficient_microvolt_per_K": {"900 K": -665}, "undoped_seebeck_coefficient_with_scattering_by_density_of_states_microvolt_per_K": {"900 K": -667}, "undoped_seebeck_coefficient_by_axis_microvolt_per_K": {"a": {"900 K": -646}, "c": {"900 K": -696}}, "undoped_conductivity_over_relaxation_time_1e18_per_ohm_m_s": {"900 K": 0.0082}, "undoped_conductivity_over_relaxation_time_by_axis_1e18_per_ohm_m_s": {"a": {"900 K": 0.0076}, "c": {"900 K": 0.0095}}, "undoped_carriers_of_each_sign_per_cm3": {"900 K": 1.7e+17}, "fermi_level_above_the_conduction_band_bottom_eV": {"300 K": [-0.06, 0.01, 0.13, null], "600 K": [-0.18, -0.05, 0.12, null], "900 K": [-0.31, -0.13, 0.09, null]}, "conductivity_mass_in_electron_masses": {"300 K": [0.56, 0.57, 0.58, null], "600 K": [0.58, 0.58, 0.59, null], "900 K": [0.59, 0.59, 0.6, null]}, "seebeck_mass_in_electron_masses": {"300 K": [0.56, 0.56, 0.57, null], "600 K": [0.56, 0.57, 0.57, null], "900 K": [0.57, 0.57, 0.57, null]}, "highest_power_factor_over_relaxation_time_1e10_W_per_m_K2_s": {"300 K": 3.2, "600 K": 8.7, "900 K": 16}, "doping_at_that_power_factor_per_cm3": {"300 K": 4e+19, "600 K": 1e+20, "900 K": 2e+20}, "seebeck_coefficient_at_that_power_factor_microvolt_per_K": {"300 K": -132, "600 K": -132, "900 K": -135}, "gap_of_these_bands_eV": 1.24}, "structure": {"cell": {"a": 7.572, "c": 7.46}, "sites": [["Ag", "2a", 0, 0, 0], ["Ag", "8i", 0.2474, 0, 0.3272], ["La", "2c", 0, 0.5, 0.25], ["F", "8i", 0.2014, 0, 0.6492], ["F", "8i", 0.3133, 0, 0.0197]], "relaxed_in": "r²SCAN", "starting_structure": "a calculated one from the Alexandria database"}, "ground_state": {"method": "r²SCAN", "program": "dft", "energy_above_hull_meV_per_atom": 41, "magnetic_order": "none"}, "notes_on_the_results": {"notes": ["The bands have a gap of 1.24 eV, against a gap of 1.29 eV without spin–orbit coupling. r²SCAN puts empty f bands too low and filled ones too high, so these results would be unreliable if the narrow f bands of La lay near a band edge, which this calculation doesn't tell.", "Within 0.3 eV of their bottom, the conduction bands have minima at Γ (one valley).", "The undoped values hang on the gap, and the coefficient above all on the assumption that electrons and holes have the same relaxation time. At 300 and 600 K the gap is too wide for the sums to give them.", "A null Seebeck coefficient at one doping is where the Fermi level would lie over 0.5 eV beyond the gap, which wasn't calculated."]}, "run_times": {"this_property": ["r²SCAN+SOC single point with band energies, 3 runs (14 atoms, 45 k-points): from 20 s (bands at 16 k-points) to 51 s (bands at 56 k-points) on 16 vCPUs (Intel Xeon), summing to 93 s.", "BoltzTraP2, band interpolation and Boltzmann transport (14 atoms, 32 bands, 59 irreducible k-points): 10 s on 4 vCPUs (AMD EPYC).", "BoltzTraP2, band interpolation and search for valleys (14 atoms, 32 bands, 59 irreducible k-points): 3 s on 4 vCPUs (AMD EPYC).", "Together these used 26 vCPU-minutes."]}}